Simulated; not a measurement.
{"formula": "Ce2Co15Ga2", "space_group": "R-3m", "property": "magnetic ground state among collinear orders", "method": {"name": "r²SCAN", "program": "dft", "known_error": "On compounds of Ce, Yb and the actinides in our tests, it told rightly whether a magnet has a net moment or is an antiferromagnet in 29 of 41, and gave moments to 30 of 43 that have no magnetic order. Its competing phases and elements may have used any of our builds. Put on one zero, their energies agreed within 0.13 meV per atom in nine of ten, but about one magnetic run in fifty ended in another state."}, "notes": ["The moments are spins alone, and a site's is that within a sphere whose radius is about 0.4 of its atom's shortest bond.", "A label such as Co1 counts that element's sites, in the structure's order.", "Moments that are too large can reverse the polarisation's sign, as they do in iron.", "r²SCAN leaves the 4f electron of trivalent Ce at the Fermi level, which can make an insulator a metal. A partly filled 4f shell has several states in r²SCAN, and a calculation can end in one that is up to 0.1 eV per atom above the lowest. r²SCAN puts the magnetic metals Cr, Fe and Co too low in energy beside many of their compounds, so one that has been made can seem unstable, most of all where that element is among its competing phases.", "In our tests r²SCAN made most magnetic metals' net moments too large, a few by over half. A weak moment can be several times too large, and even a large one may not be real.", "The moment on Ce is the spin alone, without the orbital moment, which opposes the spin and is usually larger."], "caution": "Some of these results are doubtful; see the notes after them.", "structure": {"cell": {"a": 8.357, "c": 12.283}, "sites": [["Ce", "6c", 0, 0, 0.3545], ["Co", "9d", 0.5, 0, 0.5], ["Co", "18f", 0.2847, 0, 0], ["Co", "18h", 0.1681, 0.8319, 0.1845], ["Ga", "6c", 0, 0, 0.1057]], "relaxed_in": "r²SCAN", "starting_structure": "a calculated one from the Materials Project"}, "values": {"magnetic_order": "ferrimagnetic", "kind_of_order_is_decided_in_this_method": true, "net_moment_μB_per_formula_unit": 22.06, "magnetisation_T": 1.04, "site_moments_μB": {"Ce": -0.84, "Co1": 1.79, "Co2": 1.84, "Co3": 1.72, "Ga": -0.04}, "spin_polarisation_at_fermi_level_percent": -55, "list_of_orders": [{"order": "the ground state's order (spins opposed in none of the Co2–Co2 pairs at 2.38 Å, none of the Co1–Co2 pairs at 2.39 Å, none of the Co3–Co3 pairs at 2.43 Å, none of the Co1–Co3 pairs at 2.43 Å and all of the Ce–Co3 pairs at 2.86 Å)", "energy_meV_per_magnetic_atom": 0}, {"order": "spins opposed in none of the Co2–Co2 pairs at 2.38 Å, half of the Co1–Co2 pairs at 2.39 Å, none of the Co3–Co3 pairs at 2.43 Å, none of the Co1–Co3 pairs at 2.43 Å and all of the Ce–Co3 pairs at 2.86 Å (0.5 μB on only half of the Ce)", "energy_meV_per_magnetic_atom": 125}, {"order": "spins opposed in none of the Co2–Co2 pairs at 2.38 Å, none of the Co1–Co2 pairs at 2.39 Å, 2/3 of the Co3–Co3 pairs at 2.43 Å, 2/3 of the Co1–Co3 pairs at 2.43 Å and 1/3 of the Ce–Co3 pairs at 2.86 Å (0.3 μB on Ce)", "energy_meV_per_magnetic_atom": 132}, {"order": "spins opposed in all of the Co2–Co2 pairs at 2.38 Å, half of the Co1–Co2 pairs at 2.39 Å, none of the Co3–Co3 pairs at 2.43 Å, none of the Co1–Co3 pairs at 2.43 Å and all of the Ce–Co3 pairs at 2.86 Å (0.4 μB on Ce)", "energy_meV_per_magnetic_atom": 173}]}, "ground_state": {"method": "r²SCAN", "program": "dft", "energy_above_hull_meV_per_atom": 94}, "notes_on_the_results": {"notes": ["By their coarse meshes of k-points, the list's energies can be several meV off.", "The polarisation is averaged over about 0.1 eV, and is negative since it favours the minority spin.", "Spins are parallel out to 2.59 Å, and opposed in all of the Ce–Co3 pairs at 2.86 Å and in all of the Ce–Co2 pairs at 3.02 Å.", "This is the lowest state found from 81 collinear starts. The list's distances and energies, per Ce or Co atom, are from rougher runs with fewer k-points, on the structure relaxed from parallel spins. Some spins of a parallel start turned over by themselves, so there is no relaxed parallel state to compare with. The list leaves out further states, from +150 up."]}}